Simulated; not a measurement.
{"formula": "Ag9BS6", "space_group": "P1", "property": "electric field gradients and quadrupole couplings", "method": {"name": "r²SCAN", "program": "dft", "known_error": "In our tests on 74 crystals, 83 quadrupole couplings of various elements lay typically 10% from the measured ones, and within 25% four times in five, though small ones can be far off."}, "notes": ["The gradients are for atoms at rest. Vzz is the tensor's principal value of largest size. A coupling is the size of eQVzz/h, for the isotope's tabulated quadrupole moment Q (Stone, IAEA, INDC(NDS)-0833, 2021). A site's number counts its element's sites in the structure's order.", "The remaining notes are on the crystal's structure and ground state.", "r²SCAN puts Cu's and Ag's filled d levels too high, so such a compound's gap is typically 0.6 to 1.1 eV too narrow, and can close."], "caution": "Some of these results are doubtful; see the notes after them.", "values": {"sites": {"Ag1": {"Vzz_1e21_V_per_m2": 3.51, "asymmetry": 0.73}, "Ag2": {"Vzz_1e21_V_per_m2": 10.0, "asymmetry": 0.39}, "Ag3": {"Vzz_1e21_V_per_m2": -12.8, "asymmetry": 0.21}, "Ag4": {"Vzz_1e21_V_per_m2": 12.2, "asymmetry": 0.33}, "Ag5": {"Vzz_1e21_V_per_m2": -7.18, "asymmetry": 0.84}, "Ag6": {"Vzz_1e21_V_per_m2": -12.3, "asymmetry": 0.23}, "Ag7": {"Vzz_1e21_V_per_m2": 6.49, "asymmetry": 0.85}, "Ag8": {"Vzz_1e21_V_per_m2": 8.77, "asymmetry": 0.47}, "Ag9": {"Vzz_1e21_V_per_m2": 14.4, "asymmetry": 0.74}, "B": {"Vzz_1e21_V_per_m2": -0.165, "asymmetry": 0.85, "Vzz_axis": "at 22° to its shortest bond (to S)", "isotope": "11B", "quadrupole_coupling_size_MHz": 0.162, "highest_NQR_line_MHz": 0.09}, "S1": {"Vzz_1e21_V_per_m2": 8.43, "asymmetry": 0.1, "isotope": "33S", "quadrupole_coupling_size_MHz": 14.1, "highest_NQR_line_MHz": 7.09}, "S2": {"Vzz_1e21_V_per_m2": 7.12, "asymmetry": 0.57, "isotope": "33S", "quadrupole_coupling_size_MHz": 12.0, "highest_NQR_line_MHz": 6.29}, "S3": {"Vzz_1e21_V_per_m2": -2.31, "asymmetry": 0.67, "isotope": "33S", "quadrupole_coupling_size_MHz": 3.87, "highest_NQR_line_MHz": 2.07}, "S4": {"Vzz_1e21_V_per_m2": 7.91, "asymmetry": 0.57, "isotope": "33S", "quadrupole_coupling_size_MHz": 13.3, "highest_NQR_line_MHz": 6.98}, "S5": {"Vzz_1e21_V_per_m2": 7.68, "asymmetry": 0.41, "isotope": "33S", "quadrupole_coupling_size_MHz": 12.9, "highest_NQR_line_MHz": 6.63}, "S6": {"Vzz_1e21_V_per_m2": -1.41, "asymmetry": 0.56, "isotope": "33S", "quadrupole_coupling_size_MHz": 2.37, "highest_NQR_line_MHz": 1.25}}}, "structure": {"cell": {"a": 7.466, "b": 7.469, "c": 7.486, "alpha": 90.58, "beta": 119.22, "gamma": 119.44}, "sites": [["Ag", "1a", 0, 0, 0], ["Ag", "1a", 0.0145, 0.2612, 0.3816], ["Ag", "1a", 0.3261, 0.1055, 0.4981], ["Ag", "1a", 0.339, 0.3267, 0.8968], ["Ag", "1a", 0.4026, 0.7879, 0.3891], ["Ag", "1a", 0.5687, 0.5844, 0.6983], ["Ag", "1a", 0.7537, 0.389, 0.4617], ["Ag", "1a", 0.8292, 0.8147, 0.4182], ["Ag", "1a", 0.8626, 0.3636, 0.8887], ["B", "1a", 0.3856, 0.8637, 0.9057], ["S", "1a", 0.1652, 0.7628, 1.0017], ["S", "1a", 0.186, 0.7625, 0.5896], ["S", "1a", 0.3651, 0.3875, 0.3179], ["S", "1a", 0.5949, 0.7522, 1.0084], ["S", "1a", 0.6025, 0.1794, 0.0273], ["S", "1a", 0.8698, 0.1226, 0.6392]], "relaxed_in": "r²SCAN", "starting_structure": "a guess, made by putting other elements into another crystal's structure, and relaxing or resizing it with learned potentials"}, "ground_state": {"method": "r²SCAN", "program": "dft", "energy_above_hull_meV_per_atom": 0, "magnetic_order": "none"}, "notes_on_the_results": {"notes": ["By Löwdin's projections, B's p orbital along the axis of Vzz holds 0.77 electrons, and the two across it 0.76 each on average. These counts move charge from anions to cations, so they compare only between sites with like neighbours, and to about 0.03 electron. In our tests an imbalance of under 0.2 electron followed the gradient poorly.", "Where the asymmetry is near 1, Vzz's sign and axis say little."]}, "run_times": {"this_property": ["r²SCAN single point with electric field gradients (16 atoms, 5×5×5 k-mesh): 19 s on 16 vCPUs (AMD EPYC).", "r²SCAN single point (16 atoms, 5×5×5 k-mesh): 28 s on 16 vCPUs (AMD EPYC).", "Together these used 13 vCPU-minutes."]}}